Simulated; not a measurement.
{"property": "adsorption energy", "adsorbate": "EtOH", "adsorbate_name": "ethanol", "adsorbate_formula": "C2H6O", "surface": "bare Al(111)", "series": ["Adsorption of water and the alcohols, ROH, on bare Al(111), changing the group R", "Adsorption of ethyl compounds, EtX, on bare Al(111), changing the head group X", "Adsorption of EtOH on the close-packed faces of bare metals, changing the metal"], "definition": "The energy of the slab with one adsorbate, less those of the relaxed clean slab and the free adsorbate, so that a negative one means binding. It has no zero-point, thermal or spin–orbit term.", "method": "Plane-wave PAW DFT, with a dipole correction and Gaussian smearing of 0.2 eV, extrapolated to none. r²SCAN+rVV10 relaxed the slabs at a cutoff of 570 eV with a shifted 2×2 mesh, and their energies are single points with a Γ-centred 3×3 mesh. rev-vdW-DF2 and vdW-DF2 each relaxed the lowest structure and its references again, with no search of its own (so a looser form may be lower in it) and with the slab scaled to its own lattice, at 510 eV (570 for vdW-DF2). The free adsorbate is in a box, at Γ with 0.01 eV of smearing, relaxed from a conformer that the learned potential OrbMol chose. The DFT code's cutoffs are the middle of a smooth edge, and its single points have its search for lower electronic states. The slab's runs have no spin.", "slab": "The slab was cut from the bulk crystal, with 4 atomic layers. The lowest 2 are held at the bulk's places. Its cell has 64 Al, and one adsorbate on one side, which is 0.91 per nm².", "search": "The learned potential PET-MAD with D3 and another learned potential proposed poses from 240 starts and 48 further moves. DFT took a few steps in 10 trials, and went on to relax 5. The search was for the whole molecule, and didn't look for its reactions, whose products may lie much lower. Starts were put in contact, so a barrier may lie between the gas and a structure here.", "known_errors": "Against 16 measured energies of NH₃ and small organic molecules on Cu, Ag, Au and Pt, r²SCAN+rVV10 failed our check. It missed them by 0.22 eV on average (31% of their mean), always binding too strongly, and changes between like cases by 0.22 eV (42%). The other methods' errors in the energies were 11% in rev-vdW-DF2, 34% in vdW-DF2 and 55% in RPBE (4 cases). Against the RPA on its own structures, on Cu, Ru, Mo and TiN, r²SCAN+rVV10 bound molecules more strongly by 0.42 eV on average (44%, in 38 cases), and atoms and radicals by 0.45 eV (12%, in 17). rev-vdW-DF2 did so by 21% and 13%. In 70 random cases, two searches that were at least as thorough as this one differed by over 0.05 eV in five (by up to 1.2 eV, or about 50%), and in a sixth only one of them found a minimum with the molecule whole. So a lower structure is missed in a few per cent or more. In 25 cases, 1.3 to 2 times the area moved the energy by 0.02 eV on average (1%), and 0.19 at most. On ten metallic faces two more held layers moved CO's and O's energies by 0.06 eV on average (2%), and by 0.13 at most.", "adsorption_energy_eV": {"r²SCAN+rVV10": -0.62, "rev-vdW-DF2": -0.58, "vdW-DF2": -0.41}, "agreement": "The 3 functionals agree on the sign. They span 0.21 eV, or 34% of r²SCAN+rVV10's value.", "log10_of_the_desorption_rate_per_s": {"about": "Only an estimate, which takes the binding energy for the barrier. Its prefactor of 1e16 per second is assumed, and could be off by two or three powers of ten. Each 0.1 eV of error in the energy is about another, and r²SCAN+rVV10 mostly binds too strongly, so the true rate is probably higher, and may lie outside the range. A reaction may come first.", "150 °C": {"r²SCAN+rVV10": 9, "range_over_the_functionals": [9, 11]}, "300 °C": {"r²SCAN+rVV10": 11, "range_over_the_functionals": [11, 12]}}, "in_r²SCAN+rVV10": {"geometry": {"about": "A bond here is a distance within 0.4 Å of the sum of two covalent radii, or 0.3 Å with H.", "binding": "Its O is bonded to 1 Al of the surface.", "bonds_to_the_surface": {"adsorbate O (which had bonds to 1 C and 1 H) to surface Al": {"ang": [2.02], "bond_index_ICOBI": [0.33]}}, "height_of_its_lowest_O_over_the_outermost_Al_ang": 2.24, "its_most_changed_bonds_free_and_adsorbed_ang": {"C–O": [[1.426, 1.459]]}, "angles_free_and_adsorbed_deg": {"at its bonded O": [[108.3], [111.2]]}, "largest_move_in_the_slab_but_for_H_ang": {"Al": 0.23}, "shortest_distance_to_its_periodic_images_ang": 8.49}, "parts_of_the_energy_eV": {"straining_the_slab": 0.08, "straining_the_adsorbate": 0.05, "joining_the_two_in_those_shapes": -0.75}, "rVV10's_term_within_the_whole_eV": -0.2, "bader_charges_e": {"warning": "Some basins in these runs were ill defined or lay off the nuclei, so these charges are less sure than usual.", "net_on_the_adsorbate's_atoms": -0.11, "at_its_closest_bonds_before_and_after": {"adsorbate O (which had bonds to 1 C and 1 H)": [-1.11, -1.28], "surface Al": [0.01, 0.55]}}, "dipole_of_the_free_adsorbate_debye": 1.54, "work_function_clean_and_covered_eV": [4.17, 3.19], "structure": {"about": "In Å, from the slab's nearest atom, with z along the outward normal.", "cell_ang": [[11.281, 0.0, 0.0], [-5.641, 9.77, 0.0], [0.0, 0.0, 28.0]], "adsorbate": ["C -1.48 -1.05 3.56", "C -0.84 0.22 3.06", "O 0.15 -0.05 2.02", "H -0.73 -1.72 4.00", "H -2.00 -1.57 2.76", "H -2.20 -0.80 4.34", "H -1.56 0.88 2.58", "H -0.33 0.78 3.85", "H 0.77 -0.74 2.30"], "nearest_atoms_of_the_slab": ["Al 0.00 0.00 0.00", "Al 1.43 -2.46 -0.23", "Al -1.40 -2.46 -0.29", "Al -2.81 -0.02 -0.26", "Al -1.39 2.44 -0.25", "Al 2.84 -0.02 -0.24", "Al 1.43 2.44 -0.27", "Al -4.22 -2.45 -0.23", "Al -4.21 2.43 -0.22", "Al -2.80 -4.90 -0.24"]}}, "as_the_other_functionals_relaxed_it": {"rev-vdW-DF2": {"lattice_longer_by_percent": 1.3, "bond_from_its_O_to_Al_ang": 2.06}, "vdW-DF2": {"lattice_longer_by_percent": 2.6, "bond_from_its_O_to_Al_ang": 2.14}}, "orbital_levels_from_the_vacuum_eV": {"about": "An empty level within 1.2 eV of the vacuum is left out.", "r²SCAN+rVV10": {"free_adsorbate": {"highest_filled": -6.51}}}, "runs_below": "They are those on the slab with its adsorbate, and any that ran out of memory. The references' had like inputs, and are left out with their warnings. The first steps were stopped after six on purpose, which the DFT code can call a failure.", "run_times": ["relaxations with a learned potential, and not DFT (73 atoms): 13 s on one shared H100.", "search for poses with the learned potential PET-MAD-S 1.6.0 and D3 (73 atoms): 962 s on 16 vCPUs (AMD EPYC).", "r²SCAN+rVV10 first steps from several poses in the DFT code, 3 runs (73 atoms): 175 to 447 s each on 8 vCPUs (AMD EPYC).", "r²SCAN+rVV10 relaxation, 5 runs (73 atoms): 41 to 260 s each on 8 vCPUs (AMD EPYC).", "r²SCAN+rVV10 single point, 2 runs (73 atoms): 70 to 205 s each on 8 vCPUs (AMD EPYC).", "rev-vdW-DF2 relaxation (73 atoms): 256 s on 8 vCPUs (AMD EPYC).", "rev-vdW-DF2 single point (73 atoms): 54 s on 8 vCPUs (AMD EPYC).", "vdW-DF2 relaxation (73 atoms): 353 s on 8 vCPUs (AMD EPYC).", "vdW-DF2 single point (73 atoms): 38 s on 8 vCPUs (AMD EPYC)."]}